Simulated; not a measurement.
{"formula": "Ba2P", "space_group": "Pnnm", "property": "band gap", "method": {"name": "HSE06, without phonons or spin–orbit coupling", "program": "dft", "known_error": "In our tests HSE06 closed several narrow gaps, of up to 0.3 eV, and an optical one of 0.75 eV. A zero can also be false where the real crystal has a lower symmetry."}, "caution": "The crystal's structure or ground state is in some doubt; see the notes after the results.", "values": {"band_gap_eV": 0.0}, "structure": {"cell": {"a": 7.631, "b": 7.646, "c": 4.696}, "sites": [["Ba", "4g", 0.2915, 0.3081, 0], ["P", "2a", 0, 0, 0]], "relaxed_in": "r²SCAN+rVV10", "starting_structure": "a calculated one from the Alexandria database"}, "ground_state": {"method": "r²SCAN+rVV10", "program": "dft", "energy_above_hull_meV_per_atom": 62, "band_gap_eV": 0.0, "magnetic_order": "ferromagnetic", "kind_of_order_is_decided_in_this_method": false}, "notes_on_the_results": {"notes": ["It isn't counted as a half-metal in HSE06: the majority spin has a gap of 0.16 eV, but the Fermi level lies at or beyond its lower edge.", "The remaining notes are on the crystal's structure and ground state.", "Another structure of this formula, one from Alexandria in space group P-3m1, lies 24 meV per atom below the crystal.", "The magnetic order is undecided, since a rougher run with opposed spins, which are slight within the atomic spheres, ended near or below parallel spins and wasn't followed up. DFT often gives a metal weak moments that the real one lacks, so this one's may not be real."]}, "run_times": {"this_property": ["HSE06 single point with band energies (6 atoms, 54 k-points, bands at 5 k-points, spin-polarised): 47 s on 16 vCPUs (Intel Xeon)."]}}